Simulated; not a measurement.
{"formula": "CuNi2SbO6", "space_group": "P1", "property": "magnetic ordering temperature, exchange couplings and magnons", "method": {"name": "r²SCAN+U (U = 3 eV on Cu and 2.4 eV on Ni) fit to collinear orders' energies, with a classical Monte Carlo", "program": "The DFT code and UppASD 6.0.2", "known_error": "On oxides and fluorides with a U it was mostly too low, and came within a quarter of the measured ordering temperature for 7 of 9 in our first test but only 1 of 11 in a second, where it gave 0.1 to 2 times the measured one, and it was far too high for a ferromagnetic iodide."}, "notes": ["These values belong to the calculated collinear order, which may well not be the real one, and another order would have others.", "The couplings are from the energies of collinear orders, with the relaxed crystal held. 27 runs were made, in cells of up to 20 atoms. The k-meshes have 90 to 180 points.", "Without a U, this fit gave KCuF₃ five times its measured temperature, so with spins on Cu its temperatures may be far too high.", "The model leaves out anisotropy, which can hold a collinear order against a small gain.", "The Curie–Weiss temperature is much rougher than an ordering temperature, and can have the wrong sign where couplings compete.", "A coupling's neighbours are the number of such pairs that an atom of its first site has, on average.", "With a U the couplings and magnons may still be too strong. Classical spins order too low, which can hide that in the temperature.", "An element's sites are numbered as they come in the structure.", "The values leave out spin–orbit coupling.", "The remaining notes are on the crystal's structure and ground state.", "In our tests on ten oxides and oxychlorides of divalent Cu, the gap in r²SCAN with a U missed measured ones by 0.4 eV on average, and was from 1.0 too narrow to 0.4 too wide.", "r²SCAN+U can choose the wrong magnetic order, or give one to a crystal that really has none.", "Where Cu is beyond divalent, the gap and the moments can be false: r²SCAN with a U gave both to LaCuO₃, whose films are paramagnetic metals (Wang et al., arXiv:2504.07369, 2025)."], "caution": "Some of these results are doubtful; see the notes after them.", "values": {"neel_temperature_K": null, "mean_field_temperature_K": null, "curie_weiss_temperature_K": 217, "model_keeps_the_order": false, "magnon_bandwidth_meV": null, "mean_spins_with_what_they_induce_μB": {"Cu": 0.8, "Ni1": 1.8, "Ni2": 1.4}, "chief_couplings": [{"pair": "Cu–Ni1", "distance_Å": 2.81, "neighbours": 1, "spins": "opposed", "J_meV": 2.9}, {"pair": "Cu–Ni1", "distance_Å": 3.44, "neighbours": 1, "spins": "opposed", "J_meV": -6.8}, {"pair": "Cu–Ni2", "distance_Å": 2.95, "neighbours": 1, "spins": "opposed", "J_meV": 7.5}, {"pair": "Cu–Ni2", "distance_Å": 3.06, "neighbours": 1, "spins": "opposed", "J_meV": 2.6}, {"pair": "Ni1–Ni2", "distance_Å": 3.6, "neighbours": 1, "spins": "parallel", "J_meV": 12.3}, {"pair": "Ni1–Ni2", "distance_Å": 3.64, "neighbours": 1, "spins": "parallel", "J_meV": 23.4}, {"pair": "Ni1–Ni2", "distance_Å": 3.64, "neighbours": 1, "spins": "parallel", "J_meV": 6.2}, {"pair": "Ni1–Ni2", "distance_Å": 3.69, "neighbours": 1, "spins": "parallel", "J_meV": 33.6}, {"pair": "Ni1–Ni2", "distance_Å": 3.93, "neighbours": 1, "spins": "opposed", "J_meV": -3.1}, {"pair": "Ni1–Ni2", "distance_Å": 3.94, "neighbours": 1, "spins": "opposed", "J_meV": -9.6}, {"pair": "Cu–Cu", "distance_Å": 4.98, "neighbours": 2, "spins": "parallel", "J_meV": -3.4}]}, "structure": {"cell": {"a": 4.976, "b": 5.105, "c": 5.316, "alpha": 63.09, "beta": 89.31, "gamma": 62.56}, "sites": [["Cu", "1a", 0, 0, 0], ["Ni", "1a", 0.2027, 0.5826, 0.6089], ["Ni", "1a", 0.7099, 0.5811, 0.1101], ["Sb", "1a", 0.5054, 0.9857, 0.5131], ["O", "1a", 0.1154, 0.0848, 0.3098], ["O", "1a", 0.3024, 0.0979, 0.8062], ["O", "1a", 0.4542, 0.4391, 0.3394], ["O", "1a", 0.582, 0.5157, 0.8107], ["O", "1a", 0.8036, 0.7782, 0.314], ["O", "1a", 0.9048, 0.7785, 0.8183]], "relaxed_in": "r²SCAN+U (U = 3 eV on Cu and 2.4 eV on Ni)", "starting_structure": "a calculated one from the Alexandria database"}, "ground_state": {"method": "r²SCAN+U", "program": "dft", "energy_above_hull_meV_per_atom": 74, "magnetic_order": "antiferromagnetic"}, "notes_on_the_results": {"notes": ["They are fitted to E = −Σ J e·e over pairs of unit vectors, so a positive J favours parallel spins. There are 16 couplings, out to 5.0 Å, which take in those of longer bonds. Of the couplings, 5 are too small to tell from none, and taken as none. The fit has no separate term for one bond within that reach, at 4.98 Å, so its coupling is either missing or taken in by others. The fit misses the energies by 0.82 meV per spin, where those energies span 62 meV per spin. So large a misfit could hide weak couplings that matter, so the results are rough.", "All of one atom's couplings add up to: Cu −13.1, Ni1 +92.1, Ni2 +78.1 meV. In such a sum each counts as positive where it favours this order. In the model, parallel spins lie 4.3 meV per spin above this order, with the structure held.", "Cooled in UppASD, the model ends in a spiral or canted state, 5.1 meV per spin below this order. That gain is 16.2% of the cooled state's energy. In that state the Cu–Ni2 pairs at 2.95 Å that are opposed in this order have a mean cosine of +0.47, and the Cu–Ni1 pairs at 3.44 Å that are opposed in this order have a mean cosine of +0.30.", "In a classical Monte Carlo (UppASD) the cooled state orders at 213 K, against 342 K in mean field. Since that state isn't the collinear order that was calculated, neither of its temperatures is given as a value.", "With the same couplings, quantum spins that all had one S would have mean-field and Curie–Weiss temperatures (S + 1)/S times as large as these classical ones. But the model's moments differ in size, and if the real spins do too, no such factor holds."]}, "run_times": {"this_property": ["r²SCAN+U single point, 27 runs (spin-polarised): from 13 s (20 atoms, 90 k-points) to 36 s (20 atoms, 108 k-points) on 16 vCPUs (AMD EPYC), summing to 12 min.", "UppASD, classical Heisenberg Monte Carlo temperature scan with the model's ground state (6 spins and 22 couplings per cell, supercells of some thousands of spins): 28 s on 16 vCPUs (AMD EPYC).", "Together these used 3.2 vCPU-hours."]}}